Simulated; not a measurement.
{"formula": "W2MoSe4S2", "space_group": "P3m1", "property": "Pockels effect", "method": {"name": "r²SCAN perturbation theory for χ⁽²⁾, the Raman tensors and the Born charges, and r²SCAN+rVV10 finite displacements for the vibrations at Γ, in a clamped cell at 0 K and at low optical frequency", "program": "The DFT code, with our own scripts for combining those by Veithen, Gonze and Ghosez's formula", "known_error": "In our tests on three crystals whose gaps in r²SCAN are under 1.5 eV, CdSe's r was 0.9 times the measured one, GaAs's 1.4 times, and CuCl's had the wrong sign."}, "notes": ["r is in Voigt's notation, with x along a and z along c. Symmetry gives the entries that aren't listed, and all change sign in the inverted crystal.", "Each largest value is over all polarisations of the light and directions of the field. The field's sense, which isn't given, is the one that makes r positive, and its parts' signs follow that.", "A field E changes the refractive index n by −n³rE/2.", "The values leave out spin–orbit coupling.", "The remaining notes are on the crystal's structure and ground state.", "With spin–orbit coupling a gap in r²SCAN+rVV10 is usually too narrow, so it needn't be nearer the real one than the gap without."], "caution": "The crystal's structure or ground state is in some doubt; see the notes after the results.", "structure": {"cell": {"a": 3.254, "c": 19.983}, "sites": [["W", "1a", 0, 0, 0], ["W", "1a", 0, 0, 0.3498], ["Mo", "1b", "1/3", "2/3", 0.6695], ["Se", "1a", 0, 0, 0.5856], ["Se", "1a", 0, 0, 0.7533], ["Se", "1b", "1/3", "2/3", 0.0842], ["Se", "1b", "1/3", "2/3", 0.9158], ["S", "1b", "1/3", "2/3", 0.273], ["S", "1b", "1/3", "2/3", 0.4266]], "relaxed_in": "r²SCAN+rVV10", "starting_structure": "a calculated one from the Alexandria database"}, "values": {"largest_r_pm_per_V": 0.6, "largest_n3r_pm_per_V": 22.7, "largest_n3r_over_the_permittivity_along_the_field_pm_per_V": 1.88, "of_the_largest_r": {"light_polarised": "along c", "field": "along c", "electrons_part_pm_per_V": 0.59, "ions_part_pm_per_V": 0.01, "clamped_permittivity_along_the_field": 5.39, "vibrations_that_give_most": [{"frequency_cm-1": 31, "part_pm_per_V": 0.03, "kinetic_energy": "59% on W and 29% on Se"}, {"frequency_cm-1": 419, "part_pm_per_V": -0.02, "kinetic_energy": "100% on S"}, {"frequency_cm-1": 247, "part_pm_per_V": -0.01, "kinetic_energy": "100% on Se"}]}, "of_the_largest_n3r": {"light_polarised": "at θ = 82° from z and φ = 30° from x", "field": "at θ = 82° from z and φ = 30° from x", "refractive_index": 3.715, "r_pm_per_V": 0.44, "electrons_part_pm_per_V": 0.43, "ions_part_pm_per_V": 0.01, "vibrations_that_give_most": [{"frequency_cm-1": 291, "part_pm_per_V": -0.04, "kinetic_energy": "62% on Mo and 38% on Se"}, {"frequency_cm-1": 251, "part_pm_per_V": 0.03, "kinetic_energy": "54% on Se and 46% on W"}]}, "of_the_largest_n3r_over_the_permittivity": {"light_polarised": "at θ = 85° from z and φ = 30° from x", "field": "at θ = 36° from z and φ = 30° from x", "refractive_index": 3.747, "r_pm_per_V": 0.3, "electrons_part_pm_per_V": 0.29, "ions_part_pm_per_V": 0.01, "clamped_permittivity_along_the_field": 8.44, "vibrations_that_give_most": [{"frequency_cm-1": 291, "part_pm_per_V": -0.02, "kinetic_energy": "62% on Mo and 38% on Se"}, {"frequency_cm-1": 251, "part_pm_per_V": 0.02, "kinetic_energy": "54% on Se and 46% on W"}]}, "r_pm_per_V": {"r33": 0.6, "r22": 0.39, "r51": -0.21, "r13": -0.07}, "electrons_parts_pm_per_V": {"r33": 0.59, "r22": 0.39, "r51": -0.18, "r13": -0.07}, "ions_parts_pm_per_V": {"r33": 0.01, "r22": 0.0, "r51": -0.03, "r13": 0.0}, "refractive_indices_for_light_polarised": {"across c": 3.767, "along c": 2.317}}, "ground_state": {"method": "r²SCAN+rVV10", "program": "dft", "energy_above_hull_meV_per_atom": 21, "magnetic_order": "none"}, "notes_on_the_results": {"notes": ["The electrons' response keeps r²SCAN's own gap, which is about 1.2 eV on its k-mesh, though a mesh can miss the band edges. The cell is clamped, as above its acoustic resonances, so the part that a piezoelectric strain adds is left out.", "With the force constants stiffer by an assumed error of 0.06 eV/Å², the r in the largest n³r would be about 0.44 pm/V. With them as much softer, it could change far more.", "The remaining notes are on the crystal's structure and ground state.", "In a separate calculation of its elastic constants at 0 K, a strain lowered the structure's energy, so it came out mechanically unstable. These values are for it undistorted.", "At its size, the gap in r²SCAN+rVV10 is typically 20 to 40% too narrow, by our tests, and can be under half the real one."]}, "run_times": {"this_property": ["r²SCAN DFPT Raman tensors and χ⁽²⁾ with their ground state (9 atoms, 98 k-points, 588-point k-mesh for the density and further k-points of its own for the field's response): 7.3 min on 16 vCPUs (Intel Xeon).", "r²SCAN+rVV10 finite-difference Γ-point phonons with their ground state (9 atoms, 144 k-points): 3.4 min on 16 vCPUs (Intel Xeon).", "r²SCAN DFPT permittivity and Born charges with their ground state (9 atoms, 144 k-points, further k-points of its own for the field's response): 29 s on 16 vCPUs (Intel Xeon).", "Together these used 3.0 vCPU-hours."]}}